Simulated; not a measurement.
{"material": "amorphous SiO₂/largely crystalline HfO₂ with an oxide layer of 75% La and 25% Mg", "family": "dipole layers between amorphous silica and largely crystalline hafnia", "design": {"dopant": "La", "codopant": "Mg", "share": 25}, "added_cations_1e14_per_cm2": {"La": 5.44, "Mg": 1.81}, "method": "Learned potentials made this structure. NEP89 quenched the two films, and PET-MAD relaxed them, and then, with every mass set to 25 u, melted the middle of the stack at 5000 K, held it at 3200 K for 4.5 ps, cooled it to 1400 K in 9 ps and then to 100 K, and relaxed it. r²SCAN at 500 eV (PAW, Γ point, dipole correction) then relaxed it for up to 12 steps, towards 0.12 eV/Å. Atoms tagged 0 stayed where the potentials put them, and those tagged 2 moved as one body. The undoped stacks' and crystalline oxides' values were calculated beforehand in the DFT code, with the same PAW files. A threshold shift is the vacuum step of a blank, which is the same stack with a layer of HfO₂, less this stack's.", "check_against_measurements": "This method missed its check: for six elements, differences between mean shifts were 0.32 V off, where 0.25 was allowed and predicting no change gives 0.44. That supports a large change's direction, and not its size. The other quantities are unchecked.", "limits": "There is no silicon channel, gate metal or fixed charge, and the layer was put at the interface by hand. The potentials have no explicit long-range electrostatics. PET-MAD's energies favour large dipoles more than r²SCAN's do, so it probably exaggerates differences between layers. The slab's free faces can set its gap. The melt's height is fixed by an assumed volume for each oxide, which the added thickness mostly repeats.", "note": "This is one small glass. Its step scatters from glass to glass by 0.6 to 1.2 V, depending on the layer, so only the mean of many is a prediction. A state's shares are as the DFT code divides it among the atoms, and another division would give other shares.", "zero_of_the_shifts": "The blank only adds HfO₂ to HfO₂, which should shift nothing, yet its vacuum step lies 0.26 ± 0.05 V from that of the stack with no layer, for an unknown cause. So the zero of these shifts is unsure by about that much, and those from the blank were mostly more negative than the measured ones.", "threshold_shift_of_all_cells_V": {"mean": -0.544, "standard_error": 0.069, "cells": 126, "mean_from_the_stack_with_no_layer": -0.279}, "r2SCAN": {"vacuum_step_hafnia_less_silica_eV": 1.016, "slab_gap_eV": 2.624, "highest_filled_state_shares": {"O": 0.95, "Si": 0.0, "Hf": 0.05, "Mg": 0.0, "La": 0.0}, "lowest_empty_state_shares": {"O": 0.63, "Si": 0.25, "Hf": 0.0, "Mg": 0.07, "La": 0.05}, "threshold_shift_V": -2.07, "largest_force_left_eV_per_angstrom": 0.11, "dopants": {"La": {"effective_coordination_number": 4.56, "oxygen_bond_angstrom": 2.387, "share_of_its_oxygens_on_Si": 0.52, "share_of_its_oxygens_on_Hf": 0.44}, "Mg": {"effective_coordination_number": 3.85, "oxygen_bond_angstrom": 1.97, "share_of_its_oxygens_on_Si": 0.62, "share_of_its_oxygens_on_Hf": 0.25}}, "Si_O_Si_bridges": 41, "oxygens_on_one_Si": 14, "O_O_bonds": 0}, "structure_from_the_learned_potentials": {"cell_angstrom": [10.5, 10.5, 29.0], "elements": "O Si O O O Si Si Si Si O O Si O O Si O O Si O O O Si O O O O O Si Si Si O O O O O Si O Si O Si O O O Si Si O O O Si Si O O Si O Si O O O O O O Si O O Si O O O O O O Si Hf O O Hf O Hf O Hf O O Hf O Hf O O O O O Hf Hf Hf O O Hf O O O Hf O Hf O Hf O O O O Hf Hf Hf Hf O Hf O O O Hf O O O O O Hf O Hf O O O O Hf O O O O Hf O O O O O Hf O O Mg La O O La O O O La La Mg O O La O O O O La", "tags": "0001011010000111101011011110001101000101110000011001111010000110010101112222112111222211111122212211222211112211122221122121221111122111212222111111111111111111111", "positions_angstrom": [[9.705, 2.914, 5.195], [5.353, 4.503, 6.606], [2.316, 9.972, 5.719], [2.549, 3.716, 12.434], [0.91, 6.389, 7.535], [9.984, 4.748, 15.113], [6.497, 9.806, 10.928], [0.956, 6.766, 5.936], [8.22, 6.919, 15.046], [6.154, 0.969, 7.801], [7.594, 1.298, 5.633], [10.492, 2.656, 8.345], [0.578, 3.699, 7.25], [9.1, 7.188, 10.336], [4.142, 3.755, 9.284], [1.643, 7.073, 10.017], [1.975, 10.155, 10.241], [9.18, 1.547, 5.971], [5.1, 10.299, 10.184], [6.654, 5.392, 6.226], [10.412, 4.501, 11.961], [6.756, 9.109, 13.917], [1.204, 1.643, 8.723], [9.9, 0.177, 9.849], [5.364, 4.003, 10.488], [7.552, 0.523, 11.025], [7.872, 4.053, 11.039], [7.882, 5.614, 7.232], [3.874, 9.891, 6.256], [2.011, 6.292, 8.721], [1.534, 3.613, 17.91], [7.044, 8.752, 9.85], [5.508, 2.968, 6.088], [7.069, 5.903, 15.455], [10.183, 0.298, 5.622], [0.75, 9.684, 6.185], [4.953, 0.424, 5.553], [7.755, 7.334, 9.517], [9.308, 1.839, 7.57], [1.317, 4.638, 12.849], [3.668, 6.807, 14.215], [9.669, 10.021, 12.395], [0.666, 5.363, 5.113], [6.073, 1.426, 6.235], [3.725, 6.947, 6.418], [9.153, 5.271, 6.387], [5.13, 4.514, 8.227], [2.753, 4.657, 9.23], [9.424, 3.547, 11.116], [10.303, 4.247, 5.928], [4.221, 5.457, 5.961], [9.981, 3.446, 9.627], [0.888, 0.111, 9.159], [4.572, 1.32, 19.23], [6.838, 4.658, 9.894], [3.804, 10.355, 7.82], [9.48, 2.049, 11.796], [2.442, 7.147, 5.482], [4.506, 8.368, 6.181], [0.769, 9.697, 7.818], [0.193, 8.203, 5.719], [2.46, 7.51, 13.442], [6.099, 9.301, 12.408], [7.91, 7.113, 7.882], [4.909, 0.551, 8.77], [7.8, 7.844, 13.691], [7.689, 4.542, 8.453], [4.202, 2.103, 9.151], [3.37, 6.848, 8.015], [7.541, 10.416, 14.449], [6.64, 6.25, 10.078], [9.174, 0.504, 11.245], [0.97, 6.577, 23.449], [0.961, 2.575, 21.88], [0.969, 5.1, 22.065], [4.468, 1.323, 23.461], [9.725, 9.212, 20.229], [4.066, 7.772, 16.011], [2.719, 5.426, 23.881], [7.936, 5.037, 19.543], [6.689, 0.886, 17.008], [8.979, 3.519, 15.006], [6.217, 3.986, 22.355], [6.219, 0.175, 23.887], [0.966, 1.32, 23.46], [7.965, 10.354, 22.066], [4.294, 8.753, 17.908], [1.254, 6.101, 18.893], [4.447, 3.698, 17.754], [3.053, 9.011, 20.18], [7.952, 8.224, 19.756], [4.629, 7.671, 19.74], [7.968, 6.576, 23.451], [4.464, 7.824, 21.873], [0.968, 10.355, 22.059], [1.43, 9.882, 15.79], [2.716, 2.617, 23.835], [7.963, 2.576, 21.875], [1.193, 8.338, 14.14], [3.173, 10.446, 18.805], [6.22, 7.866, 23.828], [7.967, 1.325, 23.459], [4.468, 10.351, 22.072], [2.718, 3.985, 22.359], [9.008, 6.711, 18.865], [6.571, 6.648, 19.669], [3.926, 5.868, 19.382], [3.298, 9.498, 14.973], [6.217, 9.238, 22.356], [9.717, 9.241, 22.345], [0.185, 6.991, 17.627], [0.73, 2.89, 19.515], [10.214, 5.396, 16.54], [4.468, 6.571, 23.456], [2.711, 7.869, 23.826], [9.71, 2.621, 23.837], [7.963, 7.826, 21.866], [2.75, 5.287, 17.866], [9.648, 4.1, 20.17], [9.719, 5.431, 23.879], [4.467, 5.1, 22.066], [9.493, 1.684, 18.99], [9.718, 7.872, 23.816], [4.42, 3.285, 19.69], [4.464, 2.572, 21.876], [2.716, 9.237, 22.351], [7.438, 4.136, 17.894], [0.893, 4.313, 14.379], [0.904, 8.966, 17.647], [4.684, 6.047, 16.783], [10.218, 10.361, 18.627], [9.719, 0.177, 23.877], [6.218, 5.425, 23.879], [2.718, 0.486, 16.911], [8.206, 9.677, 18.352], [6.01, 4.58, 16.579], [2.713, 0.174, 23.88], [2.234, 6.897, 16.626], [7.967, 5.104, 22.064], [0.97, 7.826, 21.862], [6.214, 2.617, 23.83], [9.716, 3.988, 22.36], [6.187, 9.192, 20.196], [1.43, 0.868, 19.312], [7.973, 9.814, 16.426], [9.435, 1.399, 14.488], [5.467, 3.328, 15.141], [9.95, 0.165, 16.41], [4.755, 3.668, 13.056], [2.992, 8.469, 12.232], [8.819, 7.934, 16.13], [4.407, 1.523, 13.359], [2.648, 0.294, 12.73], [9.997, 7.623, 12.33], [2.855, 8.474, 10.346], [9.398, 6.058, 14.221], [6.299, 3.805, 20.227], [7.167, 1.269, 19.178], [1.592, 6.254, 12.718], [5.808, 8.737, 15.168], [2.584, 3.649, 20.262], [1.172, 0.786, 14.357], [4.864, 0.988, 15.768]]}, "structure_after_r2SCAN": {"cell_angstrom": [10.5, 10.5, 29.0], "elements": "O Si O O O Si Si Si Si O O Si O O Si O O Si O O O Si O O O O O Si Si Si O O O O O Si O Si O Si O O O Si Si O O O Si Si O O Si O Si O O O O O O Si O O Si O O O O O O Si Hf O O Hf O Hf O Hf O O Hf O Hf O O O O O Hf Hf Hf O O Hf O O O Hf O Hf O Hf O O O O Hf Hf Hf Hf O Hf O O O Hf O O O O O Hf O Hf O O O O Hf O O O O Hf O O O O O Hf O O Mg La O O La O O O La La Mg O O La O O O O La", "tags": "0001011010000111101011011110001101000101110000011001111010000110010101112222112111222211111122212211222211112211122221122121221111122111212222111111111111111111111", "positions_angstrom": [[9.705, 2.914, 5.195], [5.353, 4.503, 6.606], [2.316, 9.972, 5.719], [2.699, 3.638, 12.224], [0.91, 6.389, 7.535], [10.222, 4.693, 14.99], [6.556, 9.805, 10.893], [0.956, 6.766, 5.936], [8.437, 6.852, 14.912], [6.154, 0.969, 7.801], [7.594, 1.298, 5.633], [10.492, 2.656, 8.345], [0.578, 3.699, 7.25], [9.131, 7.216, 10.313], [4.157, 3.766, 9.308], [1.613, 7.109, 9.985], [2.03, 10.118, 10.2], [9.18, 1.547, 5.971], [5.135, 10.308, 10.182], [6.654, 5.392, 6.226], [10.541, 4.478, 11.872], [6.966, 9.031, 13.835], [1.204, 1.643, 8.723], [9.926, 0.177, 9.824], [5.41, 4.011, 10.476], [7.598, 0.53, 10.974], [7.929, 4.08, 11.06], [7.882, 5.614, 7.232], [3.874, 9.891, 6.256], [2.011, 6.292, 8.721], [1.854, 3.478, 17.776], [7.056, 8.775, 9.77], [5.508, 2.968, 6.088], [7.305, 5.814, 15.306], [10.183, 0.298, 5.622], [0.75, 9.684, 6.185], [4.953, 0.424, 5.553], [7.781, 7.35, 9.515], [9.308, 1.839, 7.57], [1.493, 4.566, 12.695], [3.882, 6.643, 14.087], [9.726, 9.984, 12.347], [0.666, 5.363, 5.113], [6.073, 1.426, 6.235], [3.725, 6.947, 6.418], [9.153, 5.271, 6.387], [5.13, 4.514, 8.227], [2.763, 4.677, 9.225], [9.474, 3.542, 11.116], [10.303, 4.247, 5.928], [4.221, 5.457, 5.961], [9.958, 3.452, 9.597], [0.915, 0.105, 9.164], [4.908, 1.187, 19.087], [6.885, 4.673, 9.922], [3.804, 10.355, 7.82], [9.524, 2.038, 11.768], [2.442, 7.147, 5.482], [4.506, 8.368, 6.181], [0.769, 9.697, 7.818], [0.193, 8.203, 5.719], [2.7, 7.396, 13.316], [6.224, 9.255, 12.364], [7.91, 7.113, 7.882], [4.909, 0.551, 8.77], [8.002, 7.774, 13.553], [7.689, 4.542, 8.453], [4.21, 2.109, 9.149], [3.37, 6.848, 8.015], [7.717, 10.358, 14.369], [6.674, 6.263, 10.087], [9.216, 0.49, 11.234], [1.331, 6.515, 23.327], [1.322, 2.512, 21.759], [1.33, 5.038, 21.943], [4.829, 1.261, 23.339], [10.085, 9.132, 20.115], [4.318, 7.635, 15.914], [3.08, 5.364, 23.759], [8.281, 4.945, 19.434], [7.026, 0.791, 16.94], [9.21, 3.469, 14.871], [6.578, 3.924, 22.233], [6.581, 0.112, 23.765], [1.327, 1.257, 23.338], [8.327, 10.291, 21.944], [4.592, 8.654, 17.758], [1.545, 5.946, 18.804], [4.797, 3.619, 17.686], [3.413, 8.961, 20.063], [8.311, 8.127, 19.654], [4.991, 7.62, 19.634], [8.329, 6.513, 23.329], [4.825, 7.761, 21.751], [1.329, 10.293, 21.937], [1.708, 9.805, 15.668], [3.077, 2.554, 23.713], [8.324, 2.514, 21.753], [1.433, 8.223, 14.008], [3.497, 10.343, 18.662], [6.581, 7.804, 23.707], [8.328, 1.262, 23.337], [4.83, 10.289, 21.95], [3.079, 3.922, 22.237], [9.344, 6.618, 18.759], [6.906, 6.581, 19.564], [4.238, 5.873, 19.265], [3.535, 9.362, 14.799], [6.578, 9.176, 22.235], [10.078, 9.178, 22.223], [0.523, 6.873, 17.538], [1.071, 2.8, 19.409], [10.493, 5.322, 16.415], [4.829, 6.508, 23.334], [3.072, 7.806, 23.704], [10.071, 2.558, 23.715], [8.324, 7.764, 21.744], [3.078, 5.165, 17.81], [9.993, 4.018, 20.043], [10.08, 5.369, 23.757], [4.828, 5.037, 21.944], [9.823, 1.578, 18.91], [10.079, 7.809, 23.694], [4.774, 3.125, 19.606], [4.825, 2.51, 21.754], [3.077, 9.175, 22.229], [7.802, 4.094, 17.764], [1.116, 4.239, 14.235], [1.211, 8.864, 17.505], [4.972, 5.926, 16.636], [10.559, 10.271, 18.53], [10.08, 0.114, 23.755], [6.579, 5.362, 23.757], [3.033, 0.384, 16.744], [8.561, 9.579, 18.258], [6.331, 4.479, 16.5], [3.074, 0.112, 23.758], [2.519, 6.762, 16.54], [8.328, 5.041, 21.942], [1.331, 7.763, 21.74], [6.576, 2.555, 23.708], [10.077, 3.926, 22.238], [6.561, 9.155, 20.068], [1.777, 0.78, 19.166], [8.265, 9.719, 16.359], [9.678, 1.328, 14.459], [5.777, 3.216, 15.075], [10.242, 0.087, 16.307], [4.887, 3.687, 13.084], [3.244, 8.337, 12.093], [9.028, 7.871, 15.989], [4.647, 1.508, 13.282], [2.966, 0.184, 12.67], [10.226, 7.597, 12.243], [2.929, 8.437, 10.244], [9.635, 6.006, 14.103], [6.644, 3.709, 20.098], [7.517, 1.106, 19.165], [1.803, 6.171, 12.568], [6.03, 8.617, 15.072], [2.946, 3.601, 20.102], [1.406, 0.669, 14.199], [5.22, 0.882, 15.685]]}, "run_times": ["melt and quench of 2 cells with the learned potential PET-MAD, 64 runs (163 atoms): 2,056 to 5,463 s each on 4 vCPUs (AMD EPYC, Intel Xeon).", "r²SCAN relaxation, 126 runs (163 atoms): 130 to 1,142 s each on 16 vCPUs (AMD EPYC, Intel Xeon).", "HSE06 single point, 4 runs (163 atoms): 418 to 1,018 s each on 16 vCPUs (AMD EPYC, Intel Xeon)."]}